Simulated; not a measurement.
{"formula": "Rh4Zn2GaSn", "space_group": "P4/mmm", "property": "plasma frequency and Fermi velocity", "method": {"name": "r²SCAN", "program": "The DFT code and BoltzTraP2 26.3.1", "known_error": "In our tests on 28 metals, its plasma frequencies missed the measured ones by 13% in the median and were mostly too high, most of all in the magnets Fe and FeSn, at 1.7 and 2.6 times the measured."}, "notes": ["BoltzTraP2 interpolated the bands from 432 irreducible k-points. The sums over the Fermi surface are at 300 K, without spin–orbit coupling. The plasma frequency is Drude's, unscreened. All electrons are taken to have one mean free path λ, which isn't calculated. Correlations that make electrons heavier are left out."], "structure": {"cell": {"a": 4.306, "c": 6.093}, "sites": [["Rh", "4i", 0, 0.5, 0.258], ["Zn", "1a", 0, 0, 0], ["Zn", "1d", 0.5, 0.5, 0.5], ["Ga", "1b", 0, 0, 0.5], ["Sn", "1c", 0.5, 0.5, 0]], "relaxed_in": "r²SCAN", "starting_structure": "a calculated one from the Open Quantum Materials Database"}, "values": {"plasma_frequency_eV": 4.83, "rms_fermi_velocity_1e5_m_per_s": 9.11, "resistivity_times_mean_free_path_1e-16_ohm_m2": 21.4, "lowest_plasma_frequency_eV": 4.7, "highest_plasma_frequency_eV": 4.9, "resistivity_times_mean_free_path_along_best_axis_1e-16_ohm_m2": 20.9, "resistivity_times_mean_free_path_along_worst_axis_1e-16_ohm_m2": 22.3}, "ground_state": {"method": "r²SCAN", "program": "dft", "energy_above_hull_meV_per_atom": 0, "magnetic_order": "none"}, "notes_on_the_results": {"notes": ["The plasma frequency is 4.90 eV in the ab plane and 4.70 along c, with a root mean square of 4.83. On their own k-mesh, these sums have 0.15 states per eV and atom at the Fermi level.", "The resistivity times λ is 20.9 × 10⁻¹⁶ Ω m² in the ab plane and 22.3 along c, with a harmonic mean of 21.4."]}, "run_times": {"this_property": ["r²SCAN single point with band energies, 2 runs (8 atoms, 392 k-points): 13 s (bands at 75 k-points) and 14 s (bands at 180 k-points) on 4 vCPUs (AMD EPYC).", "r²SCAN single point with band energies, 3 runs (8 atoms, 392 k-points): from 9 s (bands at 432 k-points) to 14 s (bands at 320 k-points) on 16 vCPUs (AMD EPYC), summing to 33 s.", "BoltzTraP2, band interpolation and Boltzmann transport, 3 runs (8 atoms, 6 bands): from 9 s (75 irreducible k-points) to 11 s (432 irreducible k-points) on 4 vCPUs (AMD EPYC), summing to 30 s.", "Together these used 13 vCPU-minutes."]}}